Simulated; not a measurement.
{"material": "amorphous SiO₂/largely crystalline HfO₂ with an oxide layer of 50% Be and 50% Ce", "family": "dipole layers between amorphous silica and largely crystalline hafnia", "design": {"dopant": "Be", "codopant": "Ce", "share": 50}, "added_cations_1e14_per_cm2": {"Be": 3.63, "Ce": 3.63}, "method": "Learned potentials made this structure. NEP89 quenched the two films, and PET-MAD relaxed them, and then, with every mass set to 25 u, melted the middle of the stack at 5000 K, held it at 3200 K for 4.5 ps, cooled it to 1400 K in 9 ps and then to 100 K, and relaxed it. r²SCAN at 500 eV (PAW, Γ point, dipole correction) then relaxed it for up to 12 steps, towards 0.12 eV/Å. Atoms tagged 0 stayed where the potentials put them, and those tagged 2 moved as one body. The undoped stacks' and crystalline oxides' values were calculated beforehand in the DFT code, with the same PAW files. A threshold shift is the vacuum step of a blank, which is the same stack with a layer of HfO₂, less this stack's.", "check_against_measurements": "This method missed its check: for six elements, differences between mean shifts were 0.32 V off, where 0.25 was allowed and predicting no change gives 0.44. That supports a large change's direction, and not its size. The other quantities are unchecked. No measured shift was compared for Be. No measured shift was compared for Ce.", "limits": "There is no silicon channel, gate metal or fixed charge, and the layer was put at the interface by hand. The potentials have no explicit long-range electrostatics. PET-MAD's energies favour large dipoles more than r²SCAN's do, so it probably exaggerates differences between layers. The slab's free faces can set its gap. The melt's height is fixed by an assumed volume for each oxide, which the added thickness mostly repeats.", "note": "This is one small glass. Its step scatters from glass to glass by 0.6 to 1.2 V, depending on the layer, so only the mean of many is a prediction. A state's shares are as the DFT code divides it among the atoms, and another division would give other shares.", "zero_of_the_shifts": "The blank only adds HfO₂ to HfO₂, which should shift nothing, yet its vacuum step lies 0.26 ± 0.05 V from that of the stack with no layer, for an unknown cause. So the zero of these shifts is unsure by about that much, and those from the blank were mostly more negative than the measured ones.", "threshold_shift_of_all_cells_V": {"mean": -0.338, "standard_error": 0.061, "cells": 125, "mean_from_the_stack_with_no_layer": -0.088}, "r2SCAN": {"vacuum_step_hafnia_less_silica_eV": -1.494, "slab_gap_eV": 1.4, "highest_filled_state_shares": {"O": 0.92, "Si": 0.02, "Hf": 0.03, "Ce": 0.02, "Be": 0.01}, "lowest_empty_state_shares": {"O": 0.03, "Si": 0.0, "Hf": 0.0, "Ce": 0.96, "Be": 0.0}, "threshold_shift_V": 0.44, "largest_force_left_eV_per_angstrom": 0.243, "dopants": {"Be": {"effective_coordination_number": 3.15, "oxygen_bond_angstrom": 1.554, "share_of_its_oxygens_on_Si": 0.15, "share_of_its_oxygens_on_Hf": 0.77}, "Ce": {"effective_coordination_number": 5.04, "oxygen_bond_angstrom": 2.253, "share_of_its_oxygens_on_Si": 0.25, "share_of_its_oxygens_on_Hf": 0.7}}, "Si_O_Si_bridges": 45, "oxygens_on_one_Si": 6, "O_O_bonds": 0}, "structure_from_the_learned_potentials": {"cell_angstrom": [10.5, 10.5, 29.0], "elements": "O Si O O O Si Si Si Si O O Si O O Si O O Si O O O Si O O O O O Si Si Si O O O O O Si O Si O Si O O O Si Si O O O Si Si O O Si O Si O O O O O O Si O O Si O O O O O O Si Hf O O Hf O Hf O Hf O O Hf O Hf O O O O O Hf Hf Hf O O Hf O O O Hf O Hf O Hf O O O O Hf Hf Hf Hf O Hf O O O Hf O O O O O Hf O Hf O O O O Hf O O O O Hf O O O O O Hf O O O O O O O O Ce Ce Be Ce Be O Be O O Be O O O Ce", "tags": "00010110100001111010110111100011010001011100000110011110100001100101011122221121112222111111222122112222111122111222211221212211111221112122221111111111111111111111", "positions_angstrom": [[9.705, 2.914, 5.468], [5.353, 4.503, 6.878], [2.316, 9.972, 5.992], [6.24, 3.285, 10.607], [0.91, 6.389, 7.808], [8.738, 7.191, 12.4], [5.552, 9.086, 11.064], [0.956, 6.766, 6.209], [1.243, 6.889, 11.835], [6.154, 0.969, 8.074], [7.594, 1.298, 5.906], [10.492, 2.656, 8.618], [0.578, 3.699, 7.522], [6.175, 8.308, 9.795], [4.809, 2.612, 11.035], [1.437, 7.163, 10.233], [2.186, 9.932, 10.382], [9.18, 1.547, 6.244], [5.529, 0.025, 10.395], [6.654, 5.392, 6.499], [1.406, 2.878, 11.574], [2.7, 9.433, 11.868], [1.204, 1.643, 8.996], [7.621, 3.447, 13.351], [8.691, 8.56, 13.335], [2.881, 0.138, 12.92], [5.49, 4.935, 13.679], [7.882, 5.614, 7.504], [3.874, 9.891, 6.529], [2.011, 6.292, 8.994], [10.252, 6.655, 12.38], [6.481, 5.927, 10.343], [5.508, 2.968, 6.361], [1.98, 5.47, 12.174], [10.183, 0.298, 5.894], [0.75, 9.684, 6.458], [4.953, 0.424, 5.826], [7.321, 7.198, 9.734], [9.308, 1.839, 7.843], [2.288, 4.215, 11.173], [10.439, 0.539, 10.704], [3.824, 3.845, 11.361], [0.666, 5.363, 5.386], [6.073, 1.426, 6.508], [3.725, 6.947, 6.691], [9.153, 5.271, 6.66], [5.13, 4.514, 8.499], [2.091, 4.78, 9.64], [10.475, 2.111, 11.239], [10.303, 4.247, 6.201], [4.221, 5.457, 6.234], [9.868, 3.082, 10.059], [1.023, 0.098, 9.49], [9.757, 2.078, 12.683], [6.334, 4.51, 9.599], [3.804, 10.355, 8.093], [4.474, 3.791, 17.996], [2.442, 7.147, 5.755], [4.506, 8.368, 6.454], [0.769, 9.697, 8.091], [0.193, 8.203, 5.992], [7.438, 9.586, 13.595], [6.43, 9.225, 12.385], [7.91, 7.113, 8.155], [4.909, 0.551, 9.043], [1.787, 8.245, 12.514], [7.689, 4.542, 8.726], [4.202, 1.886, 9.699], [3.37, 6.848, 8.287], [4.085, 8.626, 11.504], [8.458, 7.532, 10.82], [8.447, 2.167, 13.718], [0.931, 6.497, 23.176], [0.923, 2.494, 21.608], [0.931, 5.02, 21.792], [4.429, 1.243, 23.188], [2.909, 0.364, 15.66], [4.36, 7.59, 19.474], [2.681, 5.346, 23.608], [0.999, 2.248, 19.53], [8.935, 5.574, 15.555], [8.259, 5.715, 18.299], [6.178, 3.906, 22.082], [6.181, 0.094, 23.614], [0.927, 1.24, 23.188], [7.927, 10.273, 21.794], [6.714, 9.106, 14.97], [5.589, 2.407, 15.399], [2.697, 8.767, 20.002], [9.902, 6.373, 19.867], [6.47, 4.72, 18.199], [4.455, 2.266, 19.431], [7.93, 6.496, 23.179], [4.426, 7.743, 21.6], [0.929, 10.275, 21.786], [9.609, 3.963, 16.333], [2.678, 2.536, 23.562], [7.924, 2.496, 21.602], [2.62, 3.688, 19.922], [9.506, 9.81, 17.953], [6.182, 7.786, 23.556], [7.928, 1.244, 23.186], [4.43, 10.271, 21.799], [2.679, 3.904, 22.086], [6.267, 3.57, 19.912], [7.976, 3.284, 17.728], [2.654, 1.068, 19.608], [7.857, 0.547, 17.915], [6.179, 9.158, 22.084], [9.678, 9.16, 22.072], [6.127, 10.096, 18.37], [4.848, 4.251, 15.292], [9.167, 2.273, 15.182], [4.43, 6.49, 23.183], [2.673, 7.789, 23.553], [9.672, 2.54, 23.564], [7.925, 7.746, 21.593], [1.035, 7.516, 19.522], [4.504, 8.78, 17.897], [9.68, 5.351, 23.606], [4.428, 5.02, 21.793], [5.997, 6.347, 19.36], [9.68, 7.791, 23.543], [2.436, 4.515, 17.921], [4.426, 2.492, 21.603], [2.678, 9.157, 22.078], [2.99, 4.983, 16.014], [6.117, 8.864, 19.991], [2.683, 6.362, 18.945], [7.661, 8.474, 17.919], [7.992, 7.318, 19.542], [9.68, 0.096, 23.604], [6.179, 5.344, 23.607], [9.526, 8.864, 19.843], [9.896, 1.056, 19.262], [8.046, 2.108, 19.374], [2.674, 0.094, 23.607], [3.116, 2.953, 14.461], [7.929, 5.023, 21.791], [0.931, 7.745, 21.59], [6.176, 2.537, 23.557], [9.677, 3.908, 22.087], [6.208, 1.095, 19.759], [0.912, 8.749, 18.022], [0.342, 0.262, 16.626], [9.412, 8.727, 16.121], [9.672, 3.63, 19.902], [5.063, 1.778, 12.38], [7.721, 6.205, 13.137], [0.235, 10.288, 14.143], [1.1, 1.474, 14.596], [7.773, 7.268, 15.734], [6.958, 4.827, 13.249], [2.62, 10.314, 17.666], [9.708, 5.059, 19.02], [7.698, 0.688, 13.62], [10.356, 9.728, 15.489], [0.32, 4.855, 17.832], [1.675, 2.63, 17.685], [2.197, 4.069, 15.039], [0.74, 3.745, 15.178], [4.6, 0.902, 17.873], [6.055, 5.52, 16.4], [4.563, 1.06, 14.256]]}, "structure_after_r2SCAN": {"cell_angstrom": [10.5, 10.5, 29.0], "elements": "O Si O O O Si Si Si Si O O Si O O Si O O Si O O O Si O O O O O Si Si Si O O O O O Si O Si O Si O O O Si Si O O O Si Si O O Si O Si O O O O O O Si O O Si O O O O O O Si Hf O O Hf O Hf O Hf O O Hf O Hf O O O O O Hf Hf Hf O O Hf O O O Hf O Hf O Hf O O O O Hf Hf Hf Hf O Hf O O O Hf O O O O O Hf O Hf O O O O Hf O O O O Hf O O O O O Hf O O O O O O O O Ce Ce Be Ce Be O Be O O Be O O O Ce", "tags": "00010110100001111010110111100011010001011100000110011110100001100101011122221121112222111111222122112222111122111222211221212211111221112122221111111111111111111111", "positions_angstrom": [[9.705, 2.914, 5.468], [5.353, 4.503, 6.878], [2.316, 9.972, 5.992], [6.309, 3.289, 10.593], [0.91, 6.389, 7.808], [8.92, 6.993, 12.318], [5.678, 9.142, 11.168], [0.956, 6.766, 6.209], [1.385, 6.832, 11.861], [6.154, 0.969, 8.074], [7.594, 1.298, 5.906], [10.492, 2.656, 8.618], [0.578, 3.699, 7.522], [6.643, 8.425, 10.12], [4.892, 2.594, 11.034], [1.443, 7.132, 10.255], [2.24, 9.89, 10.338], [9.18, 1.547, 6.244], [5.548, -0.0, 10.374], [6.654, 5.392, 6.499], [1.515, 2.85, 11.499], [2.804, 9.382, 11.796], [1.204, 1.643, 8.996], [7.843, 3.268, 13.485], [8.696, 8.453, 13.028], [2.994, 0.085, 12.842], [5.698, 4.759, 13.551], [7.882, 5.614, 7.504], [3.874, 9.891, 6.529], [2.011, 6.292, 8.994], [10.45, 6.588, 12.536], [6.397, 5.974, 10.279], [5.508, 2.968, 6.361], [2.137, 5.426, 12.15], [10.183, 0.298, 5.894], [0.75, 9.684, 6.458], [4.953, 0.424, 5.826], [7.458, 7.11, 9.76], [9.308, 1.839, 7.843], [2.386, 4.184, 11.122], [10.494, 0.497, 10.691], [3.92, 3.832, 11.351], [0.666, 5.363, 5.386], [6.073, 1.426, 6.508], [3.725, 6.947, 6.691], [9.153, 5.271, 6.66], [5.13, 4.514, 8.499], [2.147, 4.774, 9.61], [10.584, 2.075, 11.225], [10.303, 4.247, 6.201], [4.221, 5.457, 6.234], [9.905, 3.058, 10.083], [1.058, 0.084, 9.475], [9.947, 1.986, 12.693], [6.327, 4.52, 9.589], [3.804, 10.355, 8.093], [4.845, 3.083, 17.759], [2.442, 7.147, 5.755], [4.506, 8.368, 6.454], [0.769, 9.697, 8.091], [0.193, 8.203, 5.992], [7.596, 9.465, 13.649], [6.308, 9.423, 12.632], [7.91, 7.113, 8.155], [4.909, 0.551, 9.043], [1.963, 8.185, 12.51], [7.689, 4.542, 8.726], [4.233, 1.883, 9.712], [3.37, 6.848, 8.287], [4.201, 8.581, 11.437], [8.756, 7.052, 10.708], [8.722, 2.001, 13.794], [1.325, 5.71, 22.906], [1.317, 1.707, 21.338], [1.325, 4.233, 21.522], [4.823, 0.456, 22.918], [3.201, -0.061, 15.546], [4.795, 6.873, 19.236], [3.075, 4.559, 23.338], [1.298, 1.517, 19.246], [9.335, 5.193, 15.496], [8.752, 4.899, 18.128], [6.573, 3.119, 21.812], [6.575, -0.693, 23.345], [1.322, 0.452, 22.918], [8.321, 9.486, 21.524], [7.037, 8.849, 15.043], [5.907, 2.066, 15.255], [3.085, 8.013, 19.679], [10.154, 5.656, 19.932], [6.864, 3.975, 17.982], [4.838, 1.506, 19.129], [8.324, 5.708, 22.909], [4.82, 6.956, 21.331], [1.323, 9.488, 21.517], [10.053, 3.66, 16.401], [3.072, 1.749, 23.292], [8.318, 1.709, 21.332], [3.018, 2.871, 19.644], [9.926, 9.074, 17.753], [6.576, 6.998, 23.286], [8.323, 0.457, 22.916], [4.824, 9.484, 21.529], [3.073, 3.117, 21.816], [6.621, 2.798, 19.665], [8.306, 2.562, 17.559], [2.952, 0.356, 19.067], [8.271, -0.194, 17.665], [6.573, 8.37, 21.814], [10.072, 8.373, 21.802], [6.538, 9.361, 18.047], [5.17, 3.906, 15.13], [9.531, 2.056, 15.214], [4.824, 5.703, 22.913], [3.067, 7.001, 23.283], [10.066, 1.753, 23.294], [8.319, 6.958, 21.324], [1.375, 6.606, 19.227], [4.928, 7.996, 17.584], [10.074, 4.564, 23.336], [4.823, 4.232, 21.523], [6.442, 5.598, 19.152], [10.074, 7.004, 23.273], [2.845, 3.913, 17.792], [4.82, 1.705, 21.333], [3.072, 8.37, 21.808], [3.376, 4.633, 15.962], [6.528, 8.136, 19.704], [3.211, 5.592, 18.871], [8.081, 7.712, 17.651], [8.376, 6.556, 19.317], [10.075, -0.691, 23.334], [6.574, 4.557, 23.337], [9.902, 8.102, 19.584], [10.237, 0.287, 19.101], [8.391, 1.34, 19.127], [3.069, -0.693, 23.337], [3.387, 2.623, 14.435], [8.323, 4.236, 21.521], [1.326, 6.958, 21.32], [6.57, 1.75, 23.287], [10.072, 3.121, 21.817], [6.58, 0.329, 19.475], [1.257, 7.883, 17.749], [0.781, -0.396, 16.541], [9.748, 8.232, 15.79], [10.108, 2.921, 19.629], [5.2, 1.729, 12.335], [7.938, 6.003, 13.112], [0.366, 10.129, 14.031], [1.4, 1.179, 14.678], [8.066, 6.808, 15.494], [7.178, 4.602, 13.206], [3.034, 9.4, 17.383], [10.11, 4.428, 19.01], [7.955, 0.535, 13.72], [10.671, 9.32, 15.284], [0.881, 4.761, 17.952], [1.522, 2.333, 17.413], [2.527, 3.802, 14.954], [1.074, 3.571, 15.111], [5.007, 0.139, 17.582], [6.471, 4.984, 16.275], [4.827, 0.755, 14.134]]}, "run_times": ["melt and quench of 2 cells with the learned potential PET-MAD, 64 runs (164 atoms): 2,115 to 5,025 s each on 4 vCPUs (AMD EPYC, Intel Xeon).", "r²SCAN relaxation, 128 runs (164 atoms): 393 to 2,494 s each on 16 vCPUs (AMD EPYC, Intel Xeon).", "HSE06 single point, 4 runs (164 atoms): 397 to 763 s each on 16 vCPUs (AMD EPYC)."]}